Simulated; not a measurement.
{"formula": "Si3P4", "space_group": "P-43m", "property": "point defect", "of": {"defect": "Si vacancy"}, "method": {"name": "r²SCAN supercell at one k-point, searched from several starting structures in PBEsol, corrected for its size, and set against HSE06's band edges", "program": "VASP 6.6.1, with our DFT code for the band edges and the permittivity, and pydefect 0.10.1 for the correction"}, "notes": ["At a charge of −2 or above, the vacancy's holes can bond the anions around it in many ways. So further starting structures brought those anions together, or moved one towards the empty site. The most promising new structures, if any, were also relaxed in r²SCAN, and count where it finds them clearly lower. A still lower one isn't ruled out."], "caution": "Some of these results are doubtful; see the notes after them.", "values": {"host_band_gap_eV": 1.02, "stable_charges": [0], "further_charges_may_be_stable": true, "transition_levels": [], "formation_energy_with_fermi_level_at_valence_band_top_eV": {"+3": 2.44, "0": 1.56, "-1": 3.36}, "formation_energy_with_fermi_level_in_mid_gap_eV": 1.56, "growth_for_these_energies": {"favours_the_defect": "most", "chemical_potentials_from_elements_at_0_K_eV": {"Si": -0.25}, "in_equilibrium_with": ["the phases into which the crystal would decompose, in its place", "solid SiP from the Materials Project", "solid SiP₂ from the Materials Project"]}}, "structure": {"cell": {"a": 5.083}, "sites": [["Si", "3c", 0, 0.5, 0.5], ["P", "4e", 0.2274, 0.2274, 0.2274]], "relaxed_in": "r²SCAN", "starting_structure": "a calculated one from the Alexandria database"}, "ground_state": {"method": "r²SCAN", "program": "our DFT code", "energy_above_hull_meV_per_atom": 31, "magnetic_order": "none"}, "notes_on_the_results": {"notes": ["Charges from +4 to −4 were calculated, in a supercell of 56 atoms whose images lie 10.2 Å apart. There, at one mean-value k-point, away from Γ, VASP relaxed 44 defect structures with PBEsol, and then, with r²SCAN, the best at each charge that the defect held. A relaxation stops, often at its first step in the second functional, once it is predicted to gain under 4 meV more in the first or 8 meV in the second, and that gain is counted. One that runs out of steps may have up to 50 meV left. The size correction (after Kumagai and Oba) uses a static permittivity of 13.1.", "Aligned by the mean electrostatic potential, HSE06's valence-band top lies 0.31 eV below r²SCAN's, and its conduction-band bottom 0.08 eV above r²SCAN's, whose gap is 0.63 eV with the supercell's settings. Unless it is said below, a deep level stays put while those edges move, so its depth changes by that edge's shift.", "The defect is neutral at every Fermi level, with no level in the gap. It isn't clear whether one of its orbitals shifts with a band edge from r²SCAN to HSE06, which leaves its donor level (between 0.71 and 1.02 eV below the conduction-band bottom) unsettled.", "At a charge of 0, its 4 nearest P (at first 2.27 Å away) move about 0.5 Å inwards, and 4 atoms have between them formed 2 P–P bonds of 2.26 to 2.30 Å.", "These energies put the crystal 31 meV per atom above its competing phases of other formulas, so it is taken as level with them, which narrows the chemical potentials' range or fixes them.", "These numbers aren't settled, and are only for information. With the Fermi level at the valence-band top, the formation energy came out at 1.58 eV at a charge of +2 and 1.56 eV at +1.", "With the Fermi level at the valence-band top, the formation energy is 3.27 eV at a charge of +4 and 4.85 eV at −2. By these runs those charges are never stable, and in a larger cell the defect may not keep them.", "At a charge of +3 and −1, where it isn't stable, the last carriers may be the band's own, which only so small a cell holds near the defect.", "The remaining notes are on the crystal's structure and ground state.", "At its size, the gap in r²SCAN is typically 20 to 40% too narrow, by our tests, and can be under half the real one."], "on_the_method": {"known_error": "This sort of defect wasn't checked systematically, but donors' levels deeper than 0.1 eV were 0.4 eV from measured ones on average, and anion vacancies' 0.6 eV; formation energies were 0.5 eV off for Schottky and Frenkel pairs, nearly all in halides, and a like calculation of neutral oxygen vacancies was 0.8 eV off."}}, "run_times": {"this_property": ["Our DFT code, r²SCAN single point (7 atoms, 5×5×5 k-mesh): 3 s on 4 vCPUs (Intel Xeon 6975P-C).", "Our DFT code, HSE06 single point with band energies (7 atoms, 108 k-points, bands at 2 k-points): 15 s on 16 vCPUs (AMD EPYC).", "Our DFT code, r²SCAN single point with band energies (7 atoms, 128 k-points, bands at 4 k-points): 4 s on 4 vCPUs (AMD EPYC).", "Our DFT code, r²SCAN DFPT Γ-point phonons, permittivity and Born charges with their ground state (7 atoms, 500 k-points, 14×14×14 k-mesh for the density and further k-points of its own for the field's response): 45 s on 16 vCPUs (AMD EPYC).", "pydefect, finite-size charge corrections, 44 runs: 2 to 3 s each on 4 vCPUs, summing to 1.8 min.", "Its runs, timed or not, include those on the perfect crystal, and any on an element, but not those behind its hull of competing phases."]}}